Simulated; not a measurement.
{"formula": "Mg2SiS4", "space_group": "Pnma", "property": "point defect", "of": {"defect": "Li on Mg's site", "site": ["Mg", "4c", 0.2312, 0.25, 0.4927]}, "method": {"name": "DD-RSH-CAM supercell at one k-point, with the atoms held where r²SCAN left them after a search in PBEsol, and corrected for its size", "program": "VASP 6.6.1, with our DFT code for the band gap and the permittivities, and pydefect 0.10.1 for the correction", "known_error": "Four deep acceptors' levels were 0.4 to 1.2 eV deeper than measured."}, "notes": ["VASP then ran DD-RSH-CAM on four of the defect's structures and on the perfect cell, with the atoms held. Those are the states that were stable in r²SCAN or might become so, and the hybrid hasn't tested any other charge. The valence-band top is the perfect cell's highest level, moved by r²SCAN's step from its k-point to the true top, and the gap of 4.8 eV is DD-RSH-CAM's by our DFT code. DD-RSH-CAM's share of exact exchange falls from 100% at short range to 22% at long range, which is the inverse of the crystal's electronic permittivity, and is half way between at 0.4 Å.", "This Li has no valence electron left to give once the defect's charge is −1, so at +1 the further holes are on the host's atoms, some of which may have formed a new bond. Only the nearest neighbours are listed, so longer bonds may be left out.", "The remaining notes are on the crystal's structure and ground state.", "The gap in r²SCAN is typically 20 to 30% too narrow, by our tests."], "caution": "Some of these results are doubtful; see the notes after them.", "structure": {"cell": {"a": 12.722, "b": 7.434, "c": 5.926}, "sites": [["Mg", "4a", 0, 0, 0], ["Mg", "4c", 0.2312, 0.25, 0.4927], ["Si", "4c", 0.4105, 0.25, 0.9059], ["S", "4c", 0.065, 0.25, 0.739], ["S", "4c", 0.4078, 0.25, 0.2611], ["S", "8d", 0.1661, 0.5242, 0.2533]], "relaxed_in": "r²SCAN", "starting_structure": "a calculated one from the Materials Project"}, "values": {"host_band_gap_eV": 4.79, "stable_charges": [1, -1], "transition_levels": [{"charges": "+1/-1", "above_valence_band_eV": 1.1, "below_conduction_band_eV": 3.69}]}, "ground_state": {"method": "r²SCAN", "program": "our DFT code", "energy_above_hull_meV_per_atom": 0, "magnetic_order": "none"}, "notes_on_the_results": {"notes": ["Charges from +3 to −1 were calculated, in a supercell of 56 atoms whose images lie 9.5 Å apart. There, at one mean-value k-point, away from Γ, VASP relaxed 14 defect structures with PBEsol, and then, with r²SCAN, the best at each charge that the defect held. A relaxation stops, often at its first step in the second functional, once it is predicted to gain under 4 meV more in the first or 8 meV in the second, and that gain is counted. One that runs out of steps may have up to 50 meV left. The size correction (after Kumagai and Oba) uses a static permittivity of 8.5 to 9.5 by axis. Of two sites it is on the one that is lowest at a charge of −1, by 0.12 eV in PBEsol. Its other charges were started only there, and on another site its levels may differ.", "As the Fermi level rises through the gap, the defect's charge goes from +1 to −1. (+1/−1) lies 1.10 eV above the valence-band top and 3.69 eV below the conduction-band bottom. It takes more than one electron at once (negative U), and there the charge 0 lies 0.35 eV higher.", "Counting from the valence-band top, the study from r²SCAN's energies, in HSE06's gap of 4.0 eV, has (+1/0) unsettled at 0.40 eV; (0/−1) at 0.69 eV. That puts (0/−1) 3.33 eV below HSE06's conduction-band bottom. That study's energy at a charge of 0 isn't plain r²SCAN's, whose self-interaction tends to spread a carrier. The trapped hole's energy is taken from its orbital, as calculated in the same structure without that carrier.", "At a charge of −1, it has 6 S at 2.55 to 2.70 Å, where Mg had 6 S at 2.57 to 2.63 Å. At a charge of +1, it has 6 S at 2.36 to 2.73 Å, where Mg had 6 S at 2.57 to 2.63 Å, and lies 0.5 Å off the site, and 2 S atoms have moved 0.8 to 0.9 Å off their sites.", "With self-interaction taken out, the study in r²SCAN traps a hole 0.69 eV from the valence-band top, at a charge of 0. Methods can differ by half an eV or more on such a carrier, even on one structure."]}, "run_times": {"this_property": ["Our DFT code, r²SCAN DFPT permittivity and Born charges with their ground state (28 atoms, 16 k-points, further k-points of its own for the field's response): 49 s on 16 vCPUs (AMD EPYC).", "Our DFT code, RPA@r²SCAN dielectric matrix at one q-point with its ground state (28 atoms, 2 k-points, 2,338 empty bands, 100 eV screening cutoff): 3.3 min on 16 vCPUs (AMD EPYC).", "Our DFT code, DD-RSH-CAM single point (28 atoms, 18 k-points): 2.2 min on 32 vCPUs (Intel Xeon).", "Our DFT code, r²SCAN single point (28 atoms, 16 k-points): 14 s on 4 vCPUs (AMD EPYC).", "Our DFT code, HSE06 single point (28 atoms, 18 k-points): 57 s on 32 vCPUs (AMD EPYC).", "Our DFT code, r²SCAN single point with band energies (28 atoms, 40 k-points, bands at 4 k-points): 11 s on 16 vCPUs (AMD EPYC).", "Our DFT code, r²SCAN DFPT Γ-point phonons, permittivity and Born charges with their ground state (28 atoms, 16 k-points, further k-points of its own for the field's response): 87 s on 16 vCPUs (AMD EPYC).", "pydefect, finite-size charge corrections, 24 runs: 2 to 4 s each on 4 vCPUs, summing to 56 s.", "Its runs, timed or not, include those on the perfect crystal, and the semilocal search for the defect's structures."]}}